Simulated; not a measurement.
{"series": "Core levels after adsorption of ZnEt2 on the metals, nitrides and oxides that meet in selective deposition", "what_changes": "the surface", "about": "These values are gathered from the members' own records, and the series may have further members that aren't given here. A pair of members is compared in the methods that have both. The methods disagree on it if two put it in opposite orders, each by more than any stated margin, and it's otherwise too close to tell if one is within that margin. Signs are counted likewise. A percentage is null where the mean size is within the margin. Agreement between methods doesn't show that they're right.", "quantities": [{"quantity": "Zn 2p3/2 binding energy from the Fermi level, in eV", "methods_and_checks": ["Plane-wave PAW DFT in VASP 6.6.1, as the difference of total energies with and without a core hole, corrected on a surface for the hole's periodic images. Each functional takes the same structure, which r²SCAN+rVV10 in our DFT code relaxed, mostly from a learned potential's proposal. Each element's binding energies are tied to one measured line, so the functionals' agreement on their size shows little, and it's their changes between members that test them. The runs have a frozen core, and on our test molecules r²SCAN's 2p shifts of Al, Si, P and S were on average 6 to 7% larger than all-electron PySCF's, by up to 0.6 eV, and some metals' were off by as large a share or more. A small shift whose initial- and final-state parts nearly cancel can be off by a larger one. A member with unlike atoms of an element gives the sort that its note names. Unless the quantity names an element, that atom can be of another element from one member to the next, as the one that binds comes first. Outside metals each face has its own zero, its vacuum level, so a change of binding energy between faces includes that of their potentials, and spectra wouldn't show it as it stands. Members can differ in their site and coverage, and their own records have the known errors."], "members": [{"member": "Ru(0001), with a quarter layer of O in hcp hollows (2×2)", "note": "2p3/2 of Zn in ZnEt2, bonded to 2 C, and to Ru of the surface; its sort is unchecked against measurements", "r²SCAN": 1021.33, "RPBE": 1021.31, "PBEsol": 1021.26}, {"member": "bare Mo(110)", "note": "2p3/2 of Zn in ZnEt2, bonded to 2 C, and to 4 Mo of the surface; its sort is unchecked against measurements", "r²SCAN": 1021.17, "RPBE": 1021.19, "PBEsol": 1021.19}, {"member": "Mo(110), with half a layer of O in threefold hollows (2×1)", "note": "2p3/2 of Zn in ZnEt2, bonded to 2 C, and to 3 Mo of the surface; its sort is unchecked against measurements", "r²SCAN": 1021.23, "RPBE": 1021.23, "PBEsol": 1021.22}, {"member": "bare W(110)", "note": "2p3/2 of Zn in ZnEt2, bonded to 2 C, and to 4 W of the surface; its sort is unchecked against measurements", "r²SCAN": 1021.14, "RPBE": 1021.17, "PBEsol": 1021.17}], "agreement": {"margin": 0.1, "all methods": {"on_each_member's_sign": {"agree": 4, "disagree": 0}, "on_each_pair's_order": {"agree": 0, "disagree": 0, "too_close_to_tell": 6}}, "RPBE against r²SCAN": {"on_each_member's_sign": {"agree": 4, "disagree": 0}, "on_each_pair's_order": {"agree": 2, "disagree": 0, "too_close_to_tell": 4}, "mean_difference": 0.0075, "mean_absolute_difference_as_percent_of_the_mean_size": 0.0, "mean_absolute_difference_in_changes_between_members_as_percent_of_their_mean_size": 27.0}, "PBEsol against r²SCAN": {"on_each_member's_sign": {"agree": 4, "disagree": 0}, "on_each_pair's_order": {"agree": 0, "disagree": 0, "too_close_to_tell": 6}, "mean_difference": -0.0075, "mean_absolute_difference_as_percent_of_the_mean_size": 0.0, "mean_absolute_difference_in_changes_between_members_as_percent_of_their_mean_size": 52.4}}}, {"quantity": "shift from free ZnEt2's Zn bonded to 2 C, in eV", "methods_and_checks": ["Plane-wave PAW DFT in VASP 6.6.1, as the difference of total energies with and without a core hole, corrected on a surface for the hole's periodic images. Each functional takes the same structure, which r²SCAN+rVV10 in our DFT code relaxed, mostly from a learned potential's proposal. Each element's binding energies are tied to one measured line, so the functionals' agreement on their size shows little, and it's their changes between members that test them. The runs have a frozen core, and on our test molecules r²SCAN's 2p shifts of Al, Si, P and S were on average 6 to 7% larger than all-electron PySCF's, by up to 0.6 eV, and some metals' were off by as large a share or more. A small shift whose initial- and final-state parts nearly cancel can be off by a larger one. A member with unlike atoms of an element gives the sort that its note names. Unless the quantity names an element, that atom can be of another element from one member to the next, as the one that binds comes first. Outside metals each face has its own zero, its vacuum level, so a change of binding energy between faces includes that of their potentials, and spectra wouldn't show it as it stands. Members can differ in their site and coverage, and their own records have the known errors."], "members": [{"member": "Ru(0001), with a quarter layer of O in hcp hollows (2×2)", "note": "2p3/2 of Zn in ZnEt2, bonded to 2 C, and to Ru of the surface; counted from free ZnEt2's Zn bonded to 2 C; its sort is unchecked against measurements", "r²SCAN": -1.88, "RPBE": -1.94, "PBEsol": -1.81}, {"member": "bare Mo(110)", "note": "2p3/2 of Zn in ZnEt2, bonded to 2 C, and to 4 Mo of the surface; counted from free ZnEt2's Zn bonded to 2 C; its sort is unchecked against measurements", "r²SCAN": -2.61, "RPBE": -2.64, "PBEsol": -2.43}, {"member": "Mo(110), with half a layer of O in threefold hollows (2×1)", "note": "2p3/2 of Zn in ZnEt2, bonded to 2 C, and to 3 Mo of the surface; counted from free ZnEt2's Zn bonded to 2 C; its sort is unchecked against measurements", "r²SCAN": -2.1, "RPBE": -2.15, "PBEsol": -1.99}, {"member": "bare W(110)", "note": "2p3/2 of Zn in ZnEt2, bonded to 2 C, and to 4 W of the surface; counted from free ZnEt2's Zn bonded to 2 C; its sort is unchecked against measurements", "r²SCAN": -2.36, "RPBE": -2.43, "PBEsol": -2.28}, {"member": "β-Si₃N₄(0001) with 6.0 NH₂ and 6.0 NH per nm²", "note": "2p3/2 of Zn in ZnEt2, bonded to 2 C, and to N of the surface; counted from free ZnEt2's Zn bonded to 2 C; its sort is unchecked against measurements", "r²SCAN": -3.03, "HSE06": -3.03, "PBEsol": -3.05}, {"member": "hydroxylated α-Al₂O₃(0001), with 15.3 bridging OH per nm²", "note": "2p3/2 of Zn in ZnEt2, bonded to 2 C, and to O of the surface; counted from free ZnEt2's Zn bonded to 2 C; its sort is unchecked against measurements", "r²SCAN": -2.41, "HSE06": -2.39, "PBEsol": -2.42}, {"member": "hydroxylated monoclinic HfO₂(-111), with 2.3 terminal OH and 2.3 bridging OH per nm²", "note": "2p3/2 of Zn in ZnEt2, bonded to 2 C, and to 2 O of the surface; counted from free ZnEt2's Zn bonded to 2 C; its sort is unchecked against measurements", "r²SCAN": -2.25, "HSE06": -2.22, "PBEsol": -2.26}, {"member": "α-cristobalite SiO₂(101) with 2.4 OSiMe₃ and 2.4 OH per nm²", "note": "2p3/2 of Zn in ZnEt2 (which has no bond to the surface), bonded to 2 C; counted from free ZnEt2's Zn bonded to 2 C; its sort is unchecked against measurements", "r²SCAN": -1.64, "HSE06": -1.64, "PBEsol": -1.69}], "agreement": {"margin": 0.1, "all methods": {"on_each_member's_sign": {"agree": 8, "disagree": 0}, "on_each_pair's_order": {"agree": 25, "disagree": 0, "too_close_to_tell": 3}}, "PBEsol against r²SCAN": {"on_each_member's_sign": {"agree": 8, "disagree": 0}, "on_each_pair's_order": {"agree": 25, "disagree": 0, "too_close_to_tell": 3}, "mean_difference": 0.0438, "mean_absolute_difference_as_percent_of_the_mean_size": 2.9, "mean_absolute_difference_in_changes_between_members_as_percent_of_their_mean_size": 18.1}, "RPBE against r²SCAN": {"on_each_member's_sign": {"agree": 4, "disagree": 0}, "on_each_pair's_order": {"agree": 6, "disagree": 0}, "mean_difference": -0.0525, "mean_absolute_difference_as_percent_of_the_mean_size": 2.3, "mean_absolute_difference_in_changes_between_members_as_percent_of_their_mean_size": 5.3}, "HSE06 against r²SCAN": {"on_each_member's_sign": {"agree": 4, "disagree": 0}, "on_each_pair's_order": {"agree": 6, "disagree": 0}, "mean_difference": 0.0125, "mean_absolute_difference_as_percent_of_the_mean_size": 0.5, "mean_absolute_difference_in_changes_between_members_as_percent_of_their_mean_size": 2.5}}}, {"quantity": "C 1s binding energy from the Fermi level, in eV", "methods_and_checks": ["Plane-wave PAW DFT in VASP 6.6.1, as the difference of total energies with and without a core hole, corrected on a surface for the hole's periodic images. Each functional takes the same structure, which r²SCAN+rVV10 in our DFT code relaxed, mostly from a learned potential's proposal. Each element's binding energies are tied to one measured line, so the functionals' agreement on their size shows little, and it's their changes between members that test them. The runs have a frozen core, and on our test molecules r²SCAN's 2p shifts of Al, Si, P and S were on average 6 to 7% larger than all-electron PySCF's, by up to 0.6 eV, and some metals' were off by as large a share or more. A small shift whose initial- and final-state parts nearly cancel can be off by a larger one. A member with unlike atoms of an element gives the sort that its note names. Unless the quantity names an element, that atom can be of another element from one member to the next, as the one that binds comes first. Outside metals each face has its own zero, its vacuum level, so a change of binding energy between faces includes that of their potentials, and spectra wouldn't show it as it stands. Members can differ in their site and coverage, and their own records have the known errors."], "members": [{"member": "Ru(0001), with a quarter layer of O in hcp hollows (2×2)", "note": "1s of C in ZnEt2, bonded to 2 H, C and Zn; the mean of 1 at 283.19 and 1 at 283.03 in r²SCAN; its sort is unchecked against measurements", "r²SCAN": 283.11, "RPBE": 283.19, "PBEsol": 283.23}, {"member": "bare Mo(110)", "note": "1s of C in ZnEt2, bonded to 2 H, C and Zn, and to Mo of the surface; its sort is unchecked against measurements", "r²SCAN": 283.78, "RPBE": 283.84, "PBEsol": 283.9}, {"member": "Mo(110), with half a layer of O in threefold hollows (2×1)", "note": "1s of C in ZnEt2, bonded to 2 H, C and Zn, and to Mo of the surface; its sort is unchecked against measurements", "r²SCAN": 283.29, "RPBE": 283.37, "PBEsol": 283.47}, {"member": "bare W(110)", "note": "1s of C in ZnEt2, bonded to 2 H, C and Zn, and to W of the surface; its sort is unchecked against measurements", "r²SCAN": 283.73, "RPBE": 283.8, "PBEsol": 283.88}], "agreement": {"margin": 0.1, "all methods": {"on_each_member's_sign": {"agree": 4, "disagree": 0}, "on_each_pair's_order": {"agree": 5, "disagree": 0, "too_close_to_tell": 1}}, "RPBE against r²SCAN": {"on_each_member's_sign": {"agree": 4, "disagree": 0}, "on_each_pair's_order": {"agree": 5, "disagree": 0, "too_close_to_tell": 1}, "mean_difference": 0.0725, "mean_absolute_difference_as_percent_of_the_mean_size": 0.0, "mean_absolute_difference_in_changes_between_members_as_percent_of_their_mean_size": 2.9}, "PBEsol against r²SCAN": {"on_each_member's_sign": {"agree": 4, "disagree": 0}, "on_each_pair's_order": {"agree": 5, "disagree": 0, "too_close_to_tell": 1}, "mean_difference": 0.142, "mean_absolute_difference_as_percent_of_the_mean_size": 0.1, "mean_absolute_difference_in_changes_between_members_as_percent_of_their_mean_size": 8.6}}}, {"quantity": "shift from free ZnEt2's C bonded to 2 H, C and Zn, in eV", "methods_and_checks": ["Plane-wave PAW DFT in VASP 6.6.1, as the difference of total energies with and without a core hole, corrected on a surface for the hole's periodic images. Each functional takes the same structure, which r²SCAN+rVV10 in our DFT code relaxed, mostly from a learned potential's proposal. Each element's binding energies are tied to one measured line, so the functionals' agreement on their size shows little, and it's their changes between members that test them. The runs have a frozen core, and on our test molecules r²SCAN's 2p shifts of Al, Si, P and S were on average 6 to 7% larger than all-electron PySCF's, by up to 0.6 eV, and some metals' were off by as large a share or more. A small shift whose initial- and final-state parts nearly cancel can be off by a larger one. A member with unlike atoms of an element gives the sort that its note names. Unless the quantity names an element, that atom can be of another element from one member to the next, as the one that binds comes first. Outside metals each face has its own zero, its vacuum level, so a change of binding energy between faces includes that of their potentials, and spectra wouldn't show it as it stands. Members can differ in their site and coverage, and their own records have the known errors."], "members": [{"member": "Ru(0001), with a quarter layer of O in hcp hollows (2×2)", "note": "1s of C in ZnEt2, bonded to 2 H, C and Zn; the mean of 1 at -1.06 and 1 at -1.21 in r²SCAN; counted from free ZnEt2's C bonded to 2 H, C and Zn; its sort is unchecked against measurements", "r²SCAN": -1.14, "RPBE": -1.22, "PBEsol": -1.08}, {"member": "bare Mo(110)", "note": "1s of C in ZnEt2, bonded to 2 H, C and Zn, and to Mo of the surface; counted from free ZnEt2's C bonded to 2 H, C and Zn; its sort is unchecked against measurements", "r²SCAN": -1.05, "RPBE": -1.15, "PBEsol": -0.97}, {"member": "Mo(110), with half a layer of O in threefold hollows (2×1)", "note": "1s of C in ZnEt2, bonded to 2 H, C and Zn, and to Mo of the surface; counted from free ZnEt2's C bonded to 2 H, C and Zn; its sort is unchecked against measurements", "r²SCAN": -1.07, "RPBE": -1.16, "PBEsol": -0.99}, {"member": "bare W(110)", "note": "1s of C in ZnEt2, bonded to 2 H, C and Zn, and to W of the surface; counted from free ZnEt2's C bonded to 2 H, C and Zn; its sort is unchecked against measurements", "r²SCAN": -0.81, "RPBE": -0.95, "PBEsol": -0.82}, {"member": "β-Si₃N₄(0001) with 6.0 NH₂ and 6.0 NH per nm²", "note": "1s of C in ZnEt2, bonded to 2 H, C and Zn; counted from free ZnEt2's C bonded to 2 H, C and Zn; its sort is unchecked against measurements", "r²SCAN": -2.22, "HSE06": -2.23, "PBEsol": -2.24}, {"member": "hydroxylated α-Al₂O₃(0001), with 15.3 bridging OH per nm²", "note": "1s of C in ZnEt2, bonded to 2 H, C and Zn; counted from free ZnEt2's C bonded to 2 H, C and Zn; its sort is unchecked against measurements", "r²SCAN": -1.58, "HSE06": -1.59, "PBEsol": -1.58}, {"member": "hydroxylated monoclinic HfO₂(-111), with 2.3 terminal OH and 2.3 bridging OH per nm²", "note": "1s of C in ZnEt2, bonded to 2 H, C and Zn, and to Hf of the surface; counted from free ZnEt2's C bonded to 2 H, C and Zn; its sort is unchecked against measurements", "r²SCAN": -0.78, "HSE06": -0.74, "PBEsol": -0.8}, {"member": "α-cristobalite SiO₂(101) with 2.4 OSiMe₃ and 2.4 OH per nm²", "note": "1s of C in ZnEt2 (which has no bond to the surface), bonded to 2 H, C and Zn; counted from free ZnEt2's C bonded to 2 H, C and Zn; its sort is unchecked against measurements", "r²SCAN": -1.25, "HSE06": -1.26, "PBEsol": -1.28}], "agreement": {"margin": 0.1, "all methods": {"on_each_member's_sign": {"agree": 8, "disagree": 0}, "on_each_pair's_order": {"agree": 24, "disagree": 0, "too_close_to_tell": 4}}, "PBEsol against r²SCAN": {"on_each_member's_sign": {"agree": 8, "disagree": 0}, "on_each_pair's_order": {"agree": 24, "disagree": 0, "too_close_to_tell": 4}, "mean_difference": 0.0175, "mean_absolute_difference_as_percent_of_the_mean_size": 3.0, "mean_absolute_difference_in_changes_between_members_as_percent_of_their_mean_size": 10.4}, "RPBE against r²SCAN": {"on_each_member's_sign": {"agree": 4, "disagree": 0}, "on_each_pair's_order": {"agree": 3, "disagree": 0, "too_close_to_tell": 3}, "mean_difference": -0.102, "mean_absolute_difference_as_percent_of_the_mean_size": 10.1, "mean_absolute_difference_in_changes_between_members_as_percent_of_their_mean_size": 18.8}, "HSE06 against r²SCAN": {"on_each_member's_sign": {"agree": 4, "disagree": 0}, "on_each_pair's_order": {"agree": 6, "disagree": 0}, "mean_difference": 0.0025, "mean_absolute_difference_as_percent_of_the_mean_size": 1.2, "mean_absolute_difference_in_changes_between_members_as_percent_of_their_mean_size": 3.2}}}, {"quantity": "shift from free ZnEt2's C bonded to 3 H and C, in eV", "methods_and_checks": ["Plane-wave PAW DFT in VASP 6.6.1, as the difference of total energies with and without a core hole, corrected on a surface for the hole's periodic images. Each functional takes the same structure, which r²SCAN+rVV10 in our DFT code relaxed, mostly from a learned potential's proposal. Each element's binding energies are tied to one measured line, so the functionals' agreement on their size shows little, and it's their changes between members that test them. The runs have a frozen core, and on our test molecules r²SCAN's 2p shifts of Al, Si, P and S were on average 6 to 7% larger than all-electron PySCF's, by up to 0.6 eV, and some metals' were off by as large a share or more. A small shift whose initial- and final-state parts nearly cancel can be off by a larger one. A member with unlike atoms of an element gives the sort that its note names. Unless the quantity names an element, that atom can be of another element from one member to the next, as the one that binds comes first. Outside metals each face has its own zero, its vacuum level, so a change of binding energy between faces includes that of their potentials, and spectra wouldn't show it as it stands. Members can differ in their site and coverage, and their own records have the known errors."], "members": [{"member": "Ru(0001), with a quarter layer of O in hcp hollows (2×2)", "note": "1s of C in ZnEt2, bonded to 3 H and C; the mean of 1 at -1.07 and 1 at -1.26 in r²SCAN; counted from free ZnEt2's C bonded to 3 H and C; its sort is unchecked against measurements", "r²SCAN": -1.17, "RPBE": -1.27, "PBEsol": -1.14}, {"member": "bare Mo(110)", "note": "1s of C in ZnEt2, bonded to 3 H and C; the mean of 1 at -1.36 and 1 at -1.23 in r²SCAN; counted from free ZnEt2's C bonded to 3 H and C; its own record has a doubt; its sort is unchecked against measurements", "r²SCAN": -1.3, "RPBE": -1.42, "PBEsol": -1.26}, {"member": "Mo(110), with half a layer of O in threefold hollows (2×1)", "note": "1s of C in ZnEt2, bonded to 3 H and C; counted from free ZnEt2's C bonded to 3 H and C; its sort is unchecked against measurements", "r²SCAN": -1.44, "RPBE": -1.53, "PBEsol": -1.41}, {"member": "bare W(110)", "note": "1s of C in ZnEt2, bonded to 3 H and C; the mean of 1 at -1.15 and 1 at -1.07 in r²SCAN; counted from free ZnEt2's C bonded to 3 H and C; its own record has a doubt; its sort is unchecked against measurements", "r²SCAN": -1.11, "RPBE": -1.25, "PBEsol": -1.14}, {"member": "β-Si₃N₄(0001) with 6.0 NH₂ and 6.0 NH per nm²", "note": "1s of C in ZnEt2, bonded to 3 H and C; counted from free ZnEt2's C bonded to 3 H and C; its sort is unchecked against measurements", "r²SCAN": -1.78, "HSE06": -1.78, "PBEsol": -1.8}, {"member": "hydroxylated α-Al₂O₃(0001), with 15.3 bridging OH per nm²", "note": "1s of C in ZnEt2, bonded to 3 H and C; counted from free ZnEt2's C bonded to 3 H and C; its sort is unchecked against measurements", "r²SCAN": -1.47, "HSE06": -1.47, "PBEsol": -1.48}, {"member": "hydroxylated monoclinic HfO₂(-111), with 2.3 terminal OH and 2.3 bridging OH per nm²", "note": "1s of C in ZnEt2, bonded to 3 H and C; the mean of 1 at -1.19 and 1 at -0.88 in r²SCAN; counted from free ZnEt2's C bonded to 3 H and C; its sort is unchecked against measurements", "r²SCAN": -1.04, "HSE06": -1.02, "PBEsol": -1.07}, {"member": "α-cristobalite SiO₂(101) with 2.4 OSiMe₃ and 2.4 OH per nm²", "note": "1s of C in ZnEt2 (which has no bond to the surface), bonded to 3 H and C; counted from free ZnEt2's C bonded to 3 H and C; its sort is unchecked against measurements", "r²SCAN": -1.38, "HSE06": -1.39, "PBEsol": -1.42}], "agreement": {"margin": 0.1, "all methods": {"on_each_member's_sign": {"agree": 8, "disagree": 0}, "on_each_pair's_order": {"agree": 21, "disagree": 0, "too_close_to_tell": 7}}, "PBEsol against r²SCAN": {"on_each_member's_sign": {"agree": 8, "disagree": 0}, "on_each_pair's_order": {"agree": 21, "disagree": 0, "too_close_to_tell": 7}, "mean_difference": -0.00375, "mean_absolute_difference_as_percent_of_the_mean_size": 2.2, "mean_absolute_difference_in_changes_between_members_as_percent_of_their_mean_size": 13.3}, "RPBE against r²SCAN": {"on_each_member's_sign": {"agree": 4, "disagree": 0}, "on_each_pair's_order": {"agree": 5, "disagree": 0, "too_close_to_tell": 1}, "mean_difference": -0.112, "mean_absolute_difference_as_percent_of_the_mean_size": 9.0, "mean_absolute_difference_in_changes_between_members_as_percent_of_their_mean_size": 15.2}, "HSE06 against r²SCAN": {"on_each_member's_sign": {"agree": 4, "disagree": 0}, "on_each_pair's_order": {"agree": 5, "disagree": 0, "too_close_to_tell": 1}, "mean_difference": 0.0025, "mean_absolute_difference_as_percent_of_the_mean_size": 0.5, "mean_absolute_difference_in_changes_between_members_as_percent_of_their_mean_size": 3.9}}}, {"quantity": "shift from the substrate's own line, of a surface atom that the species has changed, in eV", "methods_and_checks": ["Plane-wave PAW DFT in VASP 6.6.1, as the difference of total energies with and without a core hole, corrected on a surface for the hole's periodic images. Each functional takes the same structure, which r²SCAN+rVV10 in our DFT code relaxed, mostly from a learned potential's proposal. Each element's binding energies are tied to one measured line, so the functionals' agreement on their size shows little, and it's their changes between members that test them. The runs have a frozen core, and on our test molecules r²SCAN's 2p shifts of Al, Si, P and S were on average 6 to 7% larger than all-electron PySCF's, by up to 0.6 eV, and some metals' were off by as large a share or more. A small shift whose initial- and final-state parts nearly cancel can be off by a larger one. A member with unlike atoms of an element gives the sort that its note names. Unless the quantity names an element, that atom can be of another element from one member to the next, as the one that binds comes first. Outside metals each face has its own zero, its vacuum level, so a change of binding energy between faces includes that of their potentials, and spectra wouldn't show it as it stands. Members can differ in their site and coverage, and their own records have the known errors."], "members": [{"member": "Ru(0001), with a quarter layer of O in hcp hollows (2×2)", "note": "3d5/2 of surface Ru bonded to O and 9 Ru, and to Zn of the species; its sort is unchecked against measurements", "r²SCAN": -0.01, "RPBE": -0.01, "PBEsol": 0.0}, {"member": "bare Mo(110)", "note": "3d5/2 of surface Mo bonded to 10 Mo, and to C and Zn of the species; its sort is unchecked against measurements", "r²SCAN": -0.14, "RPBE": -0.17, "PBEsol": -0.16}, {"member": "Mo(110), with half a layer of O in threefold hollows (2×1)", "note": "3d5/2 of surface Mo bonded to O and 10 Mo, and to C and Zn of the species; its sort is unchecked against measurements", "r²SCAN": 0.29, "RPBE": 0.24, "PBEsol": 0.24}, {"member": "bare W(110)", "note": "4f7/2 of surface W bonded to 10 W, and to C and Zn of the species; its sort is unchecked against measurements", "r²SCAN": -0.19, "RPBE": -0.19, "PBEsol": -0.19}, {"member": "β-Si₃N₄(0001) with 6.0 NH₂ and 6.0 NH per nm²", "note": "1s of surface N bonded to 2 H and Si, and to Zn of the species; its sort is unchecked against measurements", "r²SCAN": 1.96, "HSE06": 1.96, "PBEsol": 1.81}, {"member": "hydroxylated α-Al₂O₃(0001), with 15.3 bridging OH per nm²", "note": "1s of surface O bonded to H and 2 Al, and to Zn of the species; its sort is unchecked against measurements", "r²SCAN": 1.53, "HSE06": 1.56, "PBEsol": 1.42}, {"member": "hydroxylated monoclinic HfO₂(-111), with 2.3 terminal OH and 2.3 bridging OH per nm²", "note": "4f7/2 of surface Hf bonded to 6 O and H, and to C of the species; its sort is unchecked against measurements", "r²SCAN": 0.07, "HSE06": 0.1, "PBEsol": 0.07}], "agreement": {"margin": 0.1, "all methods": {"on_each_member's_sign": {"agree": 5, "disagree": 0, "too_close_to_tell": 2}, "on_each_pair's_order": {"agree": 19, "disagree": 0, "too_close_to_tell": 2}}, "PBEsol against r²SCAN": {"on_each_member's_sign": {"agree": 5, "disagree": 0, "too_close_to_tell": 2}, "on_each_pair's_order": {"agree": 19, "disagree": 0, "too_close_to_tell": 2}, "mean_difference": -0.0457, "mean_absolute_difference_as_percent_of_the_mean_size": 8.1, "mean_absolute_difference_in_changes_between_members_as_percent_of_their_mean_size": 7.4}, "RPBE against r²SCAN": {"on_each_member's_sign": {"agree": 3, "disagree": 0, "too_close_to_tell": 1}, "on_each_pair's_order": {"agree": 5, "disagree": 0, "too_close_to_tell": 1}, "mean_difference": -0.02, "mean_absolute_difference_as_percent_of_the_mean_size": 12.7, "mean_absolute_difference_in_changes_between_members_as_percent_of_their_mean_size": 11.5}, "HSE06 against r²SCAN": {"on_each_member's_sign": {"agree": 2, "disagree": 0, "too_close_to_tell": 1}, "on_each_pair's_order": {"agree": 3, "disagree": 0}, "mean_difference": 0.02, "mean_absolute_difference_as_percent_of_the_mean_size": 1.7, "mean_absolute_difference_in_changes_between_members_as_percent_of_their_mean_size": 1.6}}}, {"quantity": "Zn 2p3/2 binding energy from the clean face's vacuum level, in eV", "methods_and_checks": ["Plane-wave PAW DFT in VASP 6.6.1, as the difference of total energies with and without a core hole, corrected on a surface for the hole's periodic images. Each functional takes the same structure, which r²SCAN+rVV10 in our DFT code relaxed, mostly from a learned potential's proposal. Each element's binding energies are tied to one measured line, so the functionals' agreement on their size shows little, and it's their changes between members that test them. The runs have a frozen core, and on our test molecules r²SCAN's 2p shifts of Al, Si, P and S were on average 6 to 7% larger than all-electron PySCF's, by up to 0.6 eV, and some metals' were off by as large a share or more. A small shift whose initial- and final-state parts nearly cancel can be off by a larger one. A member with unlike atoms of an element gives the sort that its note names. Unless the quantity names an element, that atom can be of another element from one member to the next, as the one that binds comes first. Outside metals each face has its own zero, its vacuum level, so a change of binding energy between faces includes that of their potentials, and spectra wouldn't show it as it stands. Members can differ in their site and coverage, and their own records have the known errors."], "members": [{"member": "β-Si₃N₄(0001) with 6.0 NH₂ and 6.0 NH per nm²", "note": "2p3/2 of Zn in ZnEt2, bonded to 2 C, and to N of the surface; its sort is unchecked against measurements", "r²SCAN": 1025.39, "HSE06": 1025.38, "PBEsol": 1025.32}, {"member": "hydroxylated α-Al₂O₃(0001), with 15.3 bridging OH per nm²", "note": "2p3/2 of Zn in ZnEt2, bonded to 2 C, and to O of the surface; its sort is unchecked against measurements", "r²SCAN": 1026.01, "HSE06": 1026.02, "PBEsol": 1025.94}, {"member": "hydroxylated monoclinic HfO₂(-111), with 2.3 terminal OH and 2.3 bridging OH per nm²", "note": "2p3/2 of Zn in ZnEt2, bonded to 2 C, and to 2 O of the surface; its sort is unchecked against measurements", "r²SCAN": 1026.17, "HSE06": 1026.19, "PBEsol": 1026.1}, {"member": "α-cristobalite SiO₂(101) with 2.4 OSiMe₃ and 2.4 OH per nm²", "note": "2p3/2 of Zn in ZnEt2 (which has no bond to the surface), bonded to 2 C; its sort is unchecked against measurements", "r²SCAN": 1026.78, "HSE06": 1026.77, "PBEsol": 1026.68}], "agreement": {"margin": 0.1, "all methods": {"on_each_member's_sign": {"agree": 4, "disagree": 0}, "on_each_pair's_order": {"agree": 6, "disagree": 0}}, "HSE06 against r²SCAN": {"on_each_member's_sign": {"agree": 4, "disagree": 0}, "on_each_pair's_order": {"agree": 6, "disagree": 0}, "mean_difference": 0.0025, "mean_absolute_difference_as_percent_of_the_mean_size": 0.0, "mean_absolute_difference_in_changes_between_members_as_percent_of_their_mean_size": 2.5}, "PBEsol against r²SCAN": {"on_each_member's_sign": {"agree": 4, "disagree": 0}, "on_each_pair's_order": {"agree": 6, "disagree": 0}, "mean_difference": -0.0775, "mean_absolute_difference_as_percent_of_the_mean_size": 0.0, "mean_absolute_difference_in_changes_between_members_as_percent_of_their_mean_size": 2.1}}}, {"quantity": "C 1s binding energy from the clean face's vacuum level, in eV", "methods_and_checks": ["Plane-wave PAW DFT in VASP 6.6.1, as the difference of total energies with and without a core hole, corrected on a surface for the hole's periodic images. Each functional takes the same structure, which r²SCAN+rVV10 in our DFT code relaxed, mostly from a learned potential's proposal. Each element's binding energies are tied to one measured line, so the functionals' agreement on their size shows little, and it's their changes between members that test them. The runs have a frozen core, and on our test molecules r²SCAN's 2p shifts of Al, Si, P and S were on average 6 to 7% larger than all-electron PySCF's, by up to 0.6 eV, and some metals' were off by as large a share or more. A small shift whose initial- and final-state parts nearly cancel can be off by a larger one. A member with unlike atoms of an element gives the sort that its note names. Unless the quantity names an element, that atom can be of another element from one member to the next, as the one that binds comes first. Outside metals each face has its own zero, its vacuum level, so a change of binding energy between faces includes that of their potentials, and spectra wouldn't show it as it stands. Members can differ in their site and coverage, and their own records have the known errors."], "members": [{"member": "β-Si₃N₄(0001) with 6.0 NH₂ and 6.0 NH per nm²", "note": "1s of C in ZnEt2, bonded to 2 H, C and Zn; its sort is unchecked against measurements", "r²SCAN": 287.23, "HSE06": 287.23, "PBEsol": 287.37}, {"member": "hydroxylated α-Al₂O₃(0001), with 15.3 bridging OH per nm²", "note": "1s of C in ZnEt2, bonded to 2 H, C and Zn; its sort is unchecked against measurements", "r²SCAN": 287.88, "HSE06": 287.87, "PBEsol": 288.03}, {"member": "hydroxylated monoclinic HfO₂(-111), with 2.3 terminal OH and 2.3 bridging OH per nm²", "note": "1s of C in ZnEt2, bonded to 2 H, C and Zn, and to Hf of the surface; its sort is unchecked against measurements", "r²SCAN": 288.68, "HSE06": 288.73, "PBEsol": 288.81}, {"member": "α-cristobalite SiO₂(101) with 2.4 OSiMe₃ and 2.4 OH per nm²", "note": "1s of C in ZnEt2 (which has no bond to the surface), bonded to 2 H, C and Zn; its sort is unchecked against measurements", "r²SCAN": 288.21, "HSE06": 288.21, "PBEsol": 288.33}], "agreement": {"margin": 0.1, "all methods": {"on_each_member's_sign": {"agree": 4, "disagree": 0}, "on_each_pair's_order": {"agree": 6, "disagree": 0}}, "HSE06 against r²SCAN": {"on_each_member's_sign": {"agree": 4, "disagree": 0}, "on_each_pair's_order": {"agree": 6, "disagree": 0}, "mean_difference": 0.01, "mean_absolute_difference_as_percent_of_the_mean_size": 0.0, "mean_absolute_difference_in_changes_between_members_as_percent_of_their_mean_size": 3.8}, "PBEsol against r²SCAN": {"on_each_member's_sign": {"agree": 4, "disagree": 0}, "on_each_pair's_order": {"agree": 6, "disagree": 0}, "mean_difference": 0.135, "mean_absolute_difference_as_percent_of_the_mean_size": 0.0, "mean_absolute_difference_in_changes_between_members_as_percent_of_their_mean_size": 2.1}}}]}